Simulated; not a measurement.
{"formula": "Li2ReF6", "space_group": "P4_2/mnm", "property": "effective masses", "method": {"name": "r²SCAN without spin–orbit coupling or phonons, as the bare bands' conductivity masses, averaged over each edge's carriers at 300 K", "program": "The DFT code and BoltzTraP2 26.3.1"}, "notes": ["A carrier's mass is the harmonic mean over directions.", "The distance to the next band is the least at one k-point, among the states within 0.1 eV of the edge.", "Spin–orbit coupling on its heavy atoms can change the masses markedly.", "The moments are held in their order, which a real crystal may have lost at 300 K. Another order, even of nearly the same energy, can halve or double a heavy mass.", "Values are capped at 50 mₑ. A heavier mass is only rough, and the interpolation's noise can make it far too light.", "The remaining notes are on the crystal's structure and ground state.", "With spin–orbit coupling a gap in r²SCAN is usually too narrow, so it needn't be nearer the real one than the gap without.", "The magnetic orders were compared without spin–orbit coupling, which is strong on Re, and can change which is lowest.", "r²SCAN can choose the wrong magnetic order, or give one to a crystal that really has none."], "caution": "Some of these results are doubtful; see the notes after them.", "values": {"electron_mass_mₑ": "over 50", "electron_masses_by_direction_mₑ": {"in the ab plane": 49, "along c": "over 50"}, "electron_density_of_states_mass_mₑ": 26, "effective_density_of_conduction_states_at_300_K_per_cm3": 3.2e+21, "conduction_bottom_at": "Γ", "distance_to_the_next_conduction_band_of_its_spin_eV": 0.0, "hole_mass_mₑ": 10, "hole_masses_by_direction_mₑ": {"in the ab plane": 6.9, "along c": "over 50"}, "hole_density_of_states_mass_mₑ": 9.3, "effective_density_of_valence_states_at_300_K_per_cm3": 7.1e+20, "valence_top_at": "Z", "distance_to_the_next_valence_band_of_its_spin_eV": 0.08}, "structure": {"cell": {"a": 4.661, "c": 9.137}, "sites": [["Li", "4e", 0, 0, 0.3376], ["Re", "2a", 0, 0, 0], ["F", "4f", 0.2979, 0.2979, 0], ["F", "8j", 0.3048, 0.3048, 0.3378]], "relaxed_in": "r²SCAN", "starting_structure": "a calculated one from the Open Quantum Materials Database"}, "ground_state": {"method": "r²SCAN", "program": "dft", "energy_above_hull_meV_per_atom": 0, "magnetic_order": "antiferromagnetic"}, "notes_on_the_results": {"notes": ["Electrons, whose edge lies at Γ: 49.0 mₑ in the ab plane and 2500 along c, with a harmonic mean of 73. Their density-of-states mass, with all bands and valleys, is 25.6 mₑ. At the edge's own wavevector, the next band of its spin lies 0.19 eV higher. Among the states within 0.1 eV of the edge, that vertical distance falls to zero.", "The valence band comes within 0.02 eV of its top at Γ too.", "Holes, whose edge lies at Z: 6.89 mₑ in the ab plane and 24000 along c, with a harmonic mean of 10.3. Their band comes within 0.02 eV of that edge at Γ, where the gap counts as direct. Their density-of-states mass, with all bands and valleys, is 9.27 mₑ. At the edge's own wavevector, the next band of its spin lies 0.17 eV lower. Among the states within 0.1 eV of the edge, that vertical distance falls to about 0.08 eV.", "The remaining notes are on the crystal's structure and ground state.", "Without a U, the gap in r²SCAN of a compound with moments on an open d shell can be several times too narrow."], "on_the_method": {"known_error": "We have no test on magnets or on bands as narrow as its electrons' and holes', whose masses depend strongly on the functional, and whose real carriers often hop as small polarons."}}, "run_times": {"this_property": ["r²SCAN single point with band energies, 4 runs (18 atoms, 192 k-points, spin-polarised): from 13 s (bands at 64 k-points) to 21 s (bands at 320 k-points) on 16 vCPUs (AMD EPYC), summing to 68 s.", "BoltzTraP2, band interpolation and Boltzmann transport (18 atoms, 12 bands, 110 irreducible k-points): 6 s on 4 vCPUs (Intel Xeon).", "Together these used 19 vCPU-minutes."]}}